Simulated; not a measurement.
{"material": "amorphous SiO₂/largely crystalline HfO₂ with an oxide layer of 75% Sn and 25% Na", "family": "dipole layers between amorphous silica and largely crystalline hafnia", "design": {"dopant": "Na", "codopant": "Sn", "share": 75}, "added_cations_1e14_per_cm2": {"Na": 1.81, "Sn": 5.44}, "method": "Learned potentials made this structure. NEP89 quenched the two films, and PET-MAD relaxed them, and then, with every mass set to 25 u, melted the middle of the stack at 5000 K, held it at 3200 K for 4.5 ps, cooled it to 1400 K in 9 ps and then to 100 K, and relaxed it. r²SCAN at 500 eV (PAW, Γ point, dipole correction) then relaxed it for up to 12 steps, towards 0.12 eV/Å. Atoms tagged 0 stayed where the potentials put them, and those tagged 2 moved as one body. The undoped stacks' and crystalline oxides' values were calculated beforehand in the DFT code, with the same PAW files. A threshold shift is the vacuum step of a blank, which is the same stack with a layer of HfO₂, less this stack's.", "check_against_measurements": "This method missed its check: for six elements, differences between mean shifts were 0.32 V off, where 0.25 was allowed and predicting no change gives 0.44. That supports a large change's direction, and not its size. The other quantities are unchecked. No measured shift was compared for Na. No measured shift was compared for Sn.", "limits": "There is no silicon channel, gate metal or fixed charge, and the layer was put at the interface by hand. The potentials have no explicit long-range electrostatics. PET-MAD's energies favour large dipoles more than r²SCAN's do, so it probably exaggerates differences between layers. The slab's free faces can set its gap. The melt's height is fixed by an assumed volume for each oxide, which the added thickness mostly repeats.", "note": "This is one small glass. Its step scatters from glass to glass by 0.6 to 1.2 V, depending on the layer, so only the mean of many is a prediction. A state's shares are as the DFT code divides it among the atoms, and another division would give other shares.", "zero_of_the_shifts": "The blank only adds HfO₂ to HfO₂, which should shift nothing, yet its vacuum step lies 0.26 ± 0.05 V from that of the stack with no layer, for an unknown cause. So the zero of these shifts is unsure by about that much, and those from the blank were mostly more negative than the measured ones.", "threshold_shift_of_all_cells_V": {"mean": -0.454, "standard_error": 0.077, "cells": 123, "mean_from_the_stack_with_no_layer": -0.196}, "r2SCAN": {"vacuum_step_hafnia_less_silica_eV": -1.593, "slab_gap_eV": 2.665, "highest_filled_state_shares": {"Si": 0.0, "O": 0.96, "Hf": 0.04, "Sn": 0.0, "Na": 0.0}, "lowest_empty_state_shares": {"Si": 0.02, "O": 0.56, "Hf": 0.09, "Sn": 0.33, "Na": 0.0}, "threshold_shift_V": 0.067, "largest_force_left_eV_per_angstrom": 0.298, "dopants": {"Na": {"effective_coordination_number": 5.49, "oxygen_bond_angstrom": 2.46, "share_of_its_oxygens_on_Si": 0.58, "share_of_its_oxygens_on_Hf": 0.5}, "Sn": {"effective_coordination_number": 5.15, "oxygen_bond_angstrom": 2.036, "share_of_its_oxygens_on_Si": 0.44, "share_of_its_oxygens_on_Hf": 0.59}}, "Si_O_Si_bridges": 39, "oxygens_on_one_Si": 18, "O_O_bonds": 0}, "structure_from_the_learned_potentials": {"cell_angstrom": [10.5, 10.5, 29.0], "elements": "Si Si O O Si O Si O Si Si O O O O O O Si O O Si O O Si O O O O O Si O O O O Si O O Si Si O O Si O Si Si O O Si Si O O O O O O Si O O O O O O O Si O O Si O Si Si O O Si O O O Hf Hf O Hf Hf O Hf Hf O O O O O O Hf O O O O O O O O O Hf Hf O O O Hf Hf O O O Hf O O O O Hf O Hf O O Hf Hf O Hf Hf Hf Hf O O O O O Hf O Hf O O O O O Hf O O O Hf O Sn O O Sn O O O Sn Sn O O O Na O O O Na Sn O Sn", "tags": "101011110001111000100001101100000001100111100011101010011100011000010001112212221112122122111221222121121112122221211122121121211122221121211122111111111111111111111", "positions_angstrom": [[8.455, 2.884, 11.947], [3.743, 7.962, 6.193], [7.452, 9.429, 14.898], [6.683, 7.696, 8.088], [10.059, 7.634, 12.291], [1.27, 7.939, 9.456], [5.226, 9.899, 12.262], [2.707, 5.62, 9.267], [7.82, 4.75, 7.246], [2.595, 2.684, 7.522], [5.491, 1.182, 6.359], [2.236, 3.48, 11.422], [5.33, 5.203, 12.76], [5.582, 0.573, 13.307], [1.159, 3.022, 14.246], [7.615, 5.301, 8.764], [2.109, 6.927, 8.502], [10.08, 1.79, 8.359], [10.006, 10.09, 9.766], [6.416, 6.373, 8.972], [4.412, 10.348, 8.321], [3.906, 3.559, 7.842], [4.159, 0.345, 6.785], [6.232, 8.638, 12.615], [3.634, 9.587, 12.236], [9.396, 4.462, 7.083], [7.438, 1.065, 18.35], [3.872, 1.494, 10.465], [6.806, 7.455, 6.476], [1.114, 6.364, 7.37], [6.284, 1.548, 8.856], [2.072, 2.208, 8.959], [2.573, 7.153, 5.341], [4.028, 4.717, 8.963], [5.128, 5.672, 8.31], [8.948, 1.924, 10.713], [10.229, 8.515, 9.547], [6.64, 1.864, 7.29], [7.368, 5.939, 6.221], [2.059, 0.462, 14.368], [2.353, 2.129, 10.542], [7.164, 3.81, 11.475], [7.199, 8.175, 13.814], [9.496, 8.738, 6.548], [3.752, 9.564, 5.893], [1.523, 3.654, 6.849], [2.167, 1.928, 14.955], [10.152, 1.182, 9.92], [4.744, 4.198, 10.333], [0.493, 5.216, 5.153], [6.256, 6.31, 10.587], [6.892, 3.44, 7.013], [9.639, 3.905, 12.386], [9.544, 8.254, 8.109], [1.056, 6.641, 5.778], [9.488, 7.744, 10.757], [5.683, 10.242, 10.714], [0.988, 1.287, 10.878], [3.296, 7.754, 7.757], [2.926, 1.389, 6.632], [8.011, 1.134, 6.893], [6.433, 7.072, 14.722], [8.654, 1.722, 17.529], [10.473, 7.84, 5.596], [5.292, 7.533, 5.86], [9.605, 1.288, 6.865], [10.063, 10.273, 6.483], [5.044, 0.701, 9.599], [0.107, 3.94, 6.145], [7.954, 8.522, 6.006], [10.096, 2.412, 5.756], [5.904, 4.845, 11.312], [4.158, 5.128, 15.982], [3.48, 7.921, 18.583], [1.973, 3.868, 22.03], [8.692, 0.367, 23.412], [5.126, 3.352, 16.459], [4.691, 7.373, 21.836], [3.446, 0.369, 23.421], [6.107, 2.119, 22.311], [5.889, 9.431, 17.581], [2.162, 1.691, 18.366], [2.074, 6.332, 18.59], [9.943, 3.872, 21.826], [1.592, 2.158, 16.504], [9.942, 0.37, 21.83], [4.742, 2.123, 23.788], [5.898, 9.037, 20.203], [4.692, 0.373, 21.834], [0.859, 5.619, 22.312], [6.468, 6.826, 17.966], [6.095, 3.981, 18.194], [0.38, 8.931, 20.175], [9.941, 7.371, 21.827], [1.972, 7.371, 22.031], [0.183, 5.304, 15.232], [9.99, 2.122, 23.786], [7.55, 9.12, 23.836], [7.549, 5.615, 23.841], [7.523, 8.415, 16.993], [6.107, 9.119, 22.314], [1.185, 4.447, 18.007], [6.856, 4.291, 15.835], [2.299, 2.12, 23.847], [7.618, 5.104, 17.493], [9.58, 7.255, 19.833], [6.041, 5.566, 20.276], [2.3, 9.12, 23.846], [0.316, 7.447, 18.15], [3.444, 7.37, 23.423], [7.221, 0.369, 22.02], [4.692, 3.877, 21.836], [1.972, 0.37, 22.033], [3.96, 0.565, 18.532], [0.859, 2.119, 22.315], [5.74, 2.129, 20.218], [4.527, 6.152, 14.299], [8.839, 5.48, 19.234], [9.991, 9.116, 23.786], [8.696, 7.366, 23.413], [10.35, 3.974, 19.385], [7.548, 2.117, 23.835], [5.821, 0.316, 19.21], [5.163, 7.242, 19.522], [0.858, 9.119, 22.315], [2.032, 4.543, 15.759], [7.222, 3.87, 22.021], [3.698, 3.105, 18.172], [5.779, 1.582, 15.994], [1.729, 10.235, 17.935], [7.218, 7.367, 22.028], [3.444, 3.869, 23.422], [9.99, 5.617, 23.783], [8.695, 3.867, 23.411], [0.722, 5.749, 20.175], [2.057, 6.431, 16.613], [4.741, 5.62, 23.798], [8.576, 1.422, 15.937], [2.298, 5.62, 23.842], [4.846, 3.911, 19.719], [3.66, 5.603, 19.547], [1.08, 2.41, 19.971], [4.743, 9.122, 23.792], [6.104, 5.617, 22.319], [8.073, 1.982, 13.239], [7.024, 1.005, 14.618], [8.899, 3.34, 17.917], [8.614, 6.643, 16.478], [2.251, 9.068, 13.596], [3.64, 7.854, 14.3], [2.603, 5.22, 13.896], [8.698, 7.656, 13.291], [10.378, 9.66, 18.36], [3.625, 9.429, 17.082], [0.996, 8.591, 15.114], [0.539, 8.922, 12.518], [3.509, 2.818, 15.168], [10.168, 10.491, 14.917], [9.457, 9.135, 16.643], [8.45, 8.605, 18.894], [0.421, 6.298, 12.475], [8.478, 4.969, 14.282], [1.062, 4.434, 12.756], [10.013, 1.11, 18.215], [0.095, 7.15, 16.054]]}, "structure_after_r2SCAN": {"cell_angstrom": [10.5, 10.5, 29.0], "elements": "Si Si O O Si O Si O Si Si O O O O O O Si O O Si O O Si O O O O O Si O O O O Si O O Si Si O O Si O Si Si O O Si Si O O O O O O Si O O O O O O O Si O O Si O Si Si O O Si O O O Hf Hf O Hf Hf O Hf Hf O O O O O O Hf O O O O O O O O O Hf Hf O O O Hf Hf O O O Hf O O O O Hf O Hf O O Hf Hf O Hf Hf Hf Hf O O O O O Hf O Hf O O O O O Hf O O O Hf O Sn O O Sn O O O Sn Sn O O O Na O O O Na Sn O Sn", "tags": "101011110001111000100001101100000001100111100011101010011100011000010001112212221112122122111221222121121112122221211122121121211122221121211122111111111111111111111", "positions_angstrom": [[8.439, 2.808, 11.854], [3.743, 7.962, 6.193], [7.844, 9.169, 14.578], [6.683, 7.696, 8.088], [10.271, 7.428, 12.1], [1.306, 7.972, 9.449], [5.463, 9.473, 12.104], [2.711, 5.622, 9.273], [7.82, 4.75, 7.246], [2.595, 2.684, 7.522], [5.491, 1.182, 6.359], [2.283, 3.457, 11.346], [5.518, 5.199, 12.794], [5.658, 0.064, 13.264], [1.514, 2.681, 13.913], [7.615, 5.301, 8.764], [2.109, 6.927, 8.502], [10.08, 1.79, 8.359], [10.008, 10.059, 9.799], [6.416, 6.373, 8.972], [4.412, 10.348, 8.321], [3.906, 3.559, 7.842], [4.159, 0.345, 6.785], [6.641, 8.345, 12.33], [4.004, 8.704, 12.154], [9.396, 4.462, 7.083], [7.903, 0.253, 17.967], [3.879, 1.38, 10.5], [6.806, 7.455, 6.476], [1.114, 6.364, 7.37], [6.284, 1.548, 8.856], [2.072, 2.208, 8.959], [2.573, 7.153, 5.341], [4.028, 4.717, 8.963], [5.128, 5.672, 8.31], [8.933, 1.865, 10.639], [10.258, 8.507, 9.511], [6.64, 1.864, 7.29], [7.368, 5.939, 6.221], [2.429, 0.09, 13.942], [2.378, 2.079, 10.52], [7.206, 3.808, 11.411], [7.516, 7.901, 13.587], [9.496, 8.738, 6.548], [3.752, 9.564, 5.893], [1.523, 3.654, 6.849], [2.505, 1.547, 14.534], [10.171, 1.152, 9.888], [4.746, 4.192, 10.348], [0.493, 5.216, 5.153], [6.256, 6.297, 10.584], [6.892, 3.44, 7.013], [9.652, 3.768, 12.357], [9.544, 8.254, 8.109], [1.056, 6.641, 5.778], [9.535, 7.642, 10.675], [5.711, 10.088, 10.622], [0.997, 1.264, 10.869], [3.296, 7.754, 7.757], [2.926, 1.389, 6.632], [8.011, 1.134, 6.893], [6.766, 6.906, 14.652], [9.052, 1.078, 17.178], [10.473, 7.84, 5.596], [5.292, 7.533, 5.86], [9.605, 1.288, 6.865], [10.063, 10.273, 6.483], [5.07, 0.653, 9.587], [0.107, 3.94, 6.145], [7.954, 8.522, 6.006], [10.096, 2.412, 5.756], [5.939, 4.827, 11.279], [4.417, 4.699, 15.825], [3.813, 7.3, 18.162], [2.38, 3.223, 21.592], [9.1, -0.278, 22.974], [5.427, 2.859, 16.102], [5.098, 6.728, 21.398], [3.853, -0.276, 22.983], [6.514, 1.473, 21.873], [6.038, 8.797, 17.061], [2.486, 1.042, 17.894], [2.367, 5.747, 18.233], [10.351, 3.226, 21.388], [1.949, 1.644, 16.089], [10.35, -0.275, 21.392], [5.149, 1.477, 23.35], [6.25, 8.411, 19.734], [5.099, -0.272, 21.396], [1.267, 4.974, 21.874], [6.776, 6.216, 17.59], [6.408, 3.36, 17.834], [0.801, 8.306, 19.702], [10.348, 6.725, 21.388], [2.379, 6.726, 21.593], [0.485, 4.822, 14.73], [10.397, 1.476, 23.348], [7.957, 8.475, 23.397], [7.957, 4.97, 23.402], [7.774, 7.772, 16.565], [6.514, 8.474, 21.876], [1.488, 3.918, 17.553], [7.129, 3.763, 15.499], [2.706, 1.474, 23.409], [7.936, 4.488, 17.194], [9.863, 6.665, 19.438], [6.383, 4.917, 19.844], [2.708, 8.475, 23.408], [0.573, 6.811, 17.754], [3.852, 6.724, 22.985], [7.629, -0.276, 21.582], [5.099, 3.231, 21.398], [2.379, -0.276, 21.595], [4.257, -0.128, 18.061], [1.266, 1.474, 21.877], [6.079, 1.475, 19.747], [4.592, 5.969, 14.331], [9.182, 4.866, 18.876], [10.398, 8.47, 23.348], [9.103, 6.72, 22.974], [10.699, 3.368, 19.028], [7.956, 1.472, 23.397], [6.181, -0.295, 18.789], [5.487, 6.579, 19.188], [1.265, 8.473, 21.876], [2.328, 4.05, 15.49], [7.629, 3.224, 21.583], [3.975, 2.459, 17.795], [6.018, 1.02, 15.871], [2.112, 9.528, 17.199], [7.626, 6.722, 21.59], [3.852, 3.224, 22.984], [10.398, 4.971, 23.345], [9.102, 3.221, 22.973], [1.072, 5.128, 19.761], [2.293, 5.96, 16.243], [5.149, 4.975, 23.36], [8.891, 0.967, 15.579], [2.706, 4.975, 23.404], [5.136, 3.27, 19.327], [3.974, 4.99, 19.143], [1.46, 1.799, 19.491], [5.151, 8.476, 23.354], [6.512, 4.972, 21.881], [7.936, 1.862, 13.063], [7.225, 0.624, 14.394], [9.222, 2.664, 17.669], [8.911, 5.988, 16.116], [2.472, 8.69, 13.369], [4.016, 7.958, 14.914], [2.878, 5.145, 13.737], [8.99, 7.262, 13.178], [10.749, 8.977, 17.89], [3.994, 8.736, 16.8], [1.29, 8.057, 14.777], [0.711, 8.749, 12.356], [3.841, 2.452, 14.753], [10.333, 9.956, 14.502], [9.745, 8.461, 16.203], [8.76, 7.992, 18.473], [0.725, 6.148, 12.161], [8.337, 4.9, 13.955], [1.078, 4.284, 12.685], [10.483, 0.441, 17.712], [0.332, 6.61, 15.667]]}, "run_times": ["melt and quench of 2 cells with the learned potential PET-MAD, 64 runs (165 atoms): 2,116 to 9,102 s each on 4 vCPUs (AMD EPYC, Intel Xeon).", "r²SCAN relaxation, 128 runs (165 atoms): 138 to 1,027 s each on 16 vCPUs (AMD EPYC, Intel Xeon).", "HSE06 single point, 4 runs (165 atoms): 750 to 912 s each on 16 vCPUs (Intel Xeon)."]}